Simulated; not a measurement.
{"formula": "Ba3Y3ScTe8", "space_group": "R-3m", "property": "band gap", "method": {"name": "HSE06, without phonons or spin–orbit coupling, but for the values that name the coupling", "program": "dft", "known_error": "In our tests HSE06 closed several narrow gaps, of up to 0.3 eV, and an optical one of 0.75 eV. A zero can also be false where the real crystal has a lower symmetry."}, "notes": ["The calculation keeps the crystal's symmetry, so it could miss a gap that needs orbitals or charges to order, or atoms to pair."], "structure": {"cell": {"a": 8.88, "c": 23.805}, "sites": [["Ba", "9d", 0.5, 0, 0.5], ["Y", "9e", 0.5, 0, 0], ["Sc", "3a", 0, 0, 0], ["Te", "6c", 0, 0, 0.2608], ["Te", "18h", 0.1639, 0.8361, 0.0705]], "relaxed_in": "r²SCAN+rVV10", "starting_structure": "a calculated one from the Alexandria database"}, "values": {"band_gap_eV": 0.0, "band_gap_with_spin_orbit_eV": 0.0}, "ground_state": {"method": "r²SCAN+rVV10", "program": "dft", "energy_above_hull_meV_per_atom": 50, "band_gap_eV": 0.0, "band_gap_with_spin_orbit_eV": 0.0, "magnetic_order": "none"}, "notes_on_the_results": {"notes": ["When HSE06 is made self-consistent with spin–orbit coupling, there is still no gap.", "The remaining notes are on the crystal's structure and ground state.", "The ground state's Fermi level lies about 0.8 eV above a gap of about 1.1 eV, with 2 electrons between them for every 15 atoms."]}, "run_times": {"this_property": ["HSE06 single point with band energies (15 atoms, 3×3×3 k-mesh, bands at 6 k-points): 62 s on 16 vCPUs (Intel Xeon).", "r²SCAN+SOC single point with band energies (15 atoms, 4×4×4 k-mesh, with a search for the band edges over many further k-points): 20 s on 16 vCPUs (AMD EPYC).", "HSE06+SOC single point with band energies (15 atoms, 3×3×3 k-mesh, bands at 2 k-points): 7.0 min on 16 vCPUs (Intel Xeon).", "r²SCAN single point (15 atoms, 25 k-points): 6 s on 4 vCPUs (AMD EPYC).", "r²SCAN single point (15 atoms, 6×6×6 k-mesh): 7 s on 16 vCPUs (AMD EPYC).", "r²SCAN single point with band energies (15 atoms, 108 k-points, bands at 60 k-points): 31 s on 16 vCPUs (Intel Xeon).", "Together these used 2.4 vCPU-hours."]}}